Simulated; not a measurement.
{"formula": "Zn3Ga2Se6", "space_group": "R3", "property": "piezoelectric response", "method": {"name": "r²SCAN, from the Berry phases and stresses of strained cells, the Born charges and the vibrations at Γ, at 0 K", "program": "dft", "known_error": "In our tests of r²SCAN on three crystals like wurtzite, d₃₃ was 2 to 20% from the measured one, and a soft crystal's coefficients, or those whose electrons' and atoms' parts largely cancel, can be much further off."}, "notes": ["The coefficients are the independent ones of one domain, in Voigt's notation, with x along a and y in the plane of a and b. e is for a held strain, and d for a free crystal. Both change sign in the inverted crystal.", "The remaining notes are on the crystal's structure and ground state.", "The gap in r²SCAN is typically 20 to 30% too narrow, by our tests."], "caution": "Some of these results are doubtful; see the notes after them.", "values": {"largest_longitudinal_e_C_per_m2": 0.11, "largest_longitudinal_d_pC_per_N": 1.6, "largest_shear_d_pC_per_N": 2.6, "size_of_hydrostatic_d_pC_per_N": 1.9, "largest_longitudinal_g_mV_m_per_N": 18.7, "largest_thickness_coupling_k2_percent": 0.2, "largest_shear_thickness_coupling_k2_percent": 0.2, "largest_clamped_film_e31f_C_per_m2": 0.07, "largest_harvesting_figure_GPa": 0.06, "e_C_per_m2": {"e11": 0.03, "e14": 0.02, "e15": -0.05, "e22": 0.0, "e31": -0.09, "e33": -0.08}, "d_pC_per_N": {"d11": 0.7, "d14": 0.9, "d15": -2.2, "d22": 0.0, "d31": -0.7, "d33": -0.4}, "elastic_constants_GPa": {"C11": 77.9, "C12": 30.8, "C13": 23.1, "C33": 109, "C44": 23.8, "C14": 0.1, "C15": 0.0}}, "structure": {"cell": {"a": 6.867, "c": 19.353}, "sites": [["Zn", "9b", 0.0062, 0.315, 0], ["Ga", "3a", 0, 0, 0.1646], ["Ga", "3a", 0, 0, 0.5009], ["Se", "3a", 0, 0, 0.2908], ["Se", "3a", 0, 0, 0.6273], ["Se", "3a", 0, 0, 0.9475], ["Se", "9b", 0.0045, 0.3365, 0.4604]], "relaxed_in": "r²SCAN", "starting_structure": "a calculated one, made by putting other elements into a structure from the Materials Project or the Crystallography Open Database and relaxing it with the learned potential PET-OMat"}, "ground_state": {"method": "r²SCAN", "program": "dft", "energy_above_hull_meV_per_atom": 23, "magnetic_order": "none"}, "notes_on_the_results": {"notes": ["The longitudinal e is largest in size along (x, y, z) = (−0.76, 0.00, 0.65), at −0.11 C/m². Of that, +0.15 comes from the electrons with the atoms held, and −0.26 from the atoms' shifts, to which the vibration at 236 cm⁻¹ (54% Ga and 44% Se, by kinetic energy) gives −0.22.", "A plate's most nearly longitudinal thickness vibration has a coupling k² of up to 0.2%, with the plate's normal along (x, y, z) = (−0.82, 0.00, 0.57). Along it, the static permittivity with the cell held is 9.7, and the stiffness against stretching is 78 GPa. A shear thickness vibration's k² is up to 0.2%, with the normal along (x, y, z) = (0.18, 0.98, 0.00). Its motion is along (x, y, z) = (0.21, −0.04, 0.98), with an e of 0.06 C/m² in size and a stiffness at zero field of 23.8 GPa. The static permittivity along that normal is 9.4.", "In a film that its substrate holds in the plane, the transverse coefficient e₃₁,f, which is the charge on its faces for a stretch in the plane, is up to 0.07 C/m² in size, with the film's normal along (x, y, z) = (0.13, 0.00, 0.99). With that normal, e₃₁,f is −0.07 C/m² for a stretch along (x, y, z) = (0.04, 1.00, 0.00), against −0.06 for one across that. Of the −0.07, +0.46 comes from the electrons with the atoms held, and −0.53 from the atoms' shifts, to which the vibration at 234 cm⁻¹ (45% Ga, 32% Se and 23% Zn, by kinetic energy) gives −0.33. The harvesting figure e₃₁,f²/ε is up to 0.06 GPa, with the normal along (x, y, z) = (0.13, 0.00, 0.99), where the film's relative permittivity is 10.3.", "In size, the largest longitudinal d is 1.6 pC/N, along (x, y, z) = (−0.86, 0.00, 0.52). The largest voltage coefficient g of a plate with electrodes on its faces, which is d over the free crystal's permittivity, both along its normal, is 18.7 mV m/N, along (x, y, z) = (−0.87, 0.00, 0.50). The largest shear coefficient of any cut is 2.6 pC/N in size, with the field along (x, y, z) = (0.00, 1.00, 0.04), and the shear in a plane that contains the field. The hydrostatic coefficient, which is the polarisation that an equal pressure on all sides gives, is 1.9 pC/N in size. For a field along the polar axis, in whichever sense gives the larger result, the least of the three principal strain coefficients is 0.4 pC/N. That is no further from zero than its error of 0.8 pC/N, so its sign isn't settled."]}, "run_times": {"this_property": ["r²SCAN DFPT Γ-point phonons, permittivity and Born charges with their ground state (11 atoms, 4×4×4 k-mesh, further k-points of its own for the field's response): 82 s on 16 vCPUs (AMD EPYC).", "r²SCAN single point with Berry-phase polarisation (11 atoms, 5×5×5 k-mesh): 33 s on 4 vCPUs (AMD EPYC).", "r²SCAN single point with Berry-phase polarisation, 4 runs (11 atoms, 5×5×5 k-mesh): 17 to 21 s each on 16 vCPUs (AMD EPYC), summing to 78 s.", "Together these used 45 vCPU-minutes."]}}